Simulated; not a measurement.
{"material": "amorphous SiO₂/largely crystalline HfO₂ with an oxide layer of 50% Ce and 50% Cs, at 3.6×10¹⁴ cations/cm²", "family": "thinner and thicker dipole layers between amorphous silica and largely crystalline hafnia", "design": {"dopant": "Ce", "codopant": "Cs", "share": 50, "cations": 4}, "added_cations_1e14_per_cm2": {"Ce": 1.81, "Cs": 1.81}, "method": "Learned potentials made this structure. NEP89 quenched the two films, and PET-MAD relaxed them, and then, with every mass set to 25 u, melted the middle of the stack at 5000 K, held it at 3200 K for 4.5 ps, cooled it to 1400 K in 9 ps and then to 100 K, and relaxed it. r²SCAN at 500 eV (PAW, Γ point, dipole correction) then relaxed it for up to 12 steps, towards 0.12 eV/Å. Atoms tagged 0 stayed where the potentials put them, and those tagged 2 moved as one body. The undoped stacks' and crystalline oxides' values were calculated beforehand in the DFT code, with the same PAW files. A threshold shift is the vacuum step of a blank, which is the same stack with a layer of HfO₂, less this stack's. The blank's layer has as many cations as this one. What HSE06 adds to the blank is taken from a blank with eight. No cell was tested for whether bonds still join the silica to the hafnia.", "check_against_measurements": "At this dose the method failed its check. With La, Al and Y, mean shifts from the blank were 0.165 V off, where predicting no shift gives 0.166, though the three came out in the measured order. From the stack with no layer, which wasn't the check's zero, they were 0.05 V off. The measured values were interpolated or scaled from other doses, and the other elements and quantities are unchecked at this one. No measured shift was compared for Ce. No measured shift was compared for Cs.", "limits": "There is no silicon channel, gate metal or fixed charge, and the layer was put at the interface by hand. The potentials have no explicit long-range electrostatics. PET-MAD's energies favour large dipoles more than r²SCAN's do, so it probably exaggerates differences between layers. The slab's free faces can set its gap. The melt's height is fixed by an assumed volume for each oxide, which the added thickness mostly repeats.", "note": "This is one small glass. Its step scatters from glass to glass by 0.6 to 1.2 V, depending on the layer, so only the mean of many is a prediction. A state's shares are as the DFT code divides it among the atoms, and another division would give other shares.", "zero_of_the_shifts": "The blank only adds HfO₂ to HfO₂, which should shift nothing, yet its vacuum step lies 0.21 ± 0.05 V from that of the stack with no layer, for an unknown cause. So the zero of these shifts is unsure by about that much, and those from the blank were mostly more negative than the measured ones.", "threshold_shift_of_all_cells_V": {"mean": -0.886, "standard_error": 0.075, "cells": 119, "mean_from_the_stack_with_no_layer": -0.658}, "r2SCAN": {"vacuum_step_hafnia_less_silica_eV": -0.018, "slab_gap_eV": 0.618, "highest_filled_state_shares": {"O": 0.94, "Si": 0.0, "Hf": 0.05, "Cs": 0.0, "Ce": 0.0}, "lowest_empty_state_shares": {"O": 0.04, "Si": 0.0, "Hf": 0.0, "Cs": 0.0, "Ce": 0.96}, "threshold_shift_V": -1.973, "largest_force_left_eV_per_angstrom": 0.109, "dopants": {"Ce": {"effective_coordination_number": 4.73, "oxygen_bond_angstrom": 2.217, "share_of_its_oxygens_on_Si": 0.4, "share_of_its_oxygens_on_Hf": 0.8}, "Cs": {"effective_coordination_number": 7.26, "oxygen_bond_angstrom": 3.268, "share_of_its_oxygens_on_Si": 0.6, "share_of_its_oxygens_on_Hf": 0.53}}, "Si_O_Si_bridges": 44, "oxygens_on_one_Si": 8, "O_O_bonds": 0}, "structure_from_the_learned_potentials": {"cell_angstrom": [10.5, 10.5, 29.0], "elements": "O O O Si O O O Si Si Si O O O O Si O O O O O O O O O O Si Si O O O Si Si O Si O O Si O O O Si Si Si O Si O O Si O O O O O O O O Si O Si O O Si Si O Si O Si Si O Si O O O Hf O O Hf O O Hf O O O Hf O O Hf Hf Hf O O Hf Hf O O O Hf Hf O O O O O O O Hf O Hf Hf Hf O O O O O O O Hf O O Hf O O Hf O Hf O O O Hf Hf O Hf O O O O O O O O Hf Hf O O Cs O Ce Ce Cs O O O", "tags": "100111011010110110000010100110101110001000001010011100100010110000110111221221111112122221112211212222122111121212221111221121111111212112222121111111111", "positions_angstrom": [[5.605, 10.22, 12.243], [8.244, 7.063, 5.468], [1.873, 1.411, 7.287], [2.742, 5.579, 14.176], [3.429, 6.096, 12.752], [2.237, 6.27, 10.488], [1.326, 9.439, 7.556], [6.389, 6.296, 10.933], [10.08, 2.526, 9.98], [7.905, 9.722, 8.763], [7.543, 2.942, 12.63], [9.821, 8.393, 6.746], [6.793, 7.735, 11.646], [1.934, 4.236, 13.617], [4.308, 3.884, 6.676], [9.974, 3.425, 14.605], [5.976, 3.144, 10.171], [9.495, 9.501, 9.093], [7.973, 9.884, 5.553], [5.726, 4.216, 5.953], [7.394, 2.097, 5.82], [3.8, 10.243, 7.781], [3.992, 5.309, 15.167], [7.485, 3.846, 7.869], [7.432, 5.905, 9.72], [7.238, 3.66, 6.257], [0.405, 1.994, 7.036], [1.125, 2.038, 10.477], [6.3, 5.025, 11.976], [1.698, 5.361, 8.023], [4.506, 0.936, 12.696], [2.68, 9.256, 8.404], [3.653, 4.125, 10.786], [1.767, 0.566, 10.965], [9.174, 1.6, 10.983], [7.784, 0.582, 7.882], [1.443, 4.853, 6.492], [3.001, 4.612, 5.982], [5.072, 2.446, 12.434], [8.394, 4.509, 5.478], [8.338, 4.94, 8.727], [3.43, 1.327, 7.677], [1.965, 6.646, 8.962], [0.536, 7.417, 9.019], [6.846, 9.398, 11.541], [4.382, 4.26, 8.28], [9.359, 4.05, 9.801], [0.031, 8.687, 8.149], [7.431, 8.528, 7.725], [2.258, 9.928, 9.864], [3.087, 0.771, 11.898], [8.328, 9.804, 12.075], [0.649, 3.451, 6.4], [0.347, 5.81, 5.689], [6.861, 9.771, 9.968], [4.195, 2.248, 6.589], [9.213, 5.822, 6.004], [9.158, 5.789, 7.631], [6.266, 3.36, 11.773], [9.852, 1.128, 6.156], [4.267, 0.858, 14.283], [1.084, 3.512, 14.808], [8.248, 0.815, 6.329], [3.086, 7.684, 8.343], [8.273, 8.459, 6.309], [10.147, 2.132, 8.432], [3.573, 5.7, 11.199], [4.446, 3.326, 9.605], [3.798, 1.894, 9.149], [9.502, 0.471, 12.151], [0.497, 10.369, 11.759], [4.835, 6.472, 10.492], [9.208, 1.02, 21.256], [5.285, 9.856, 21.957], [2.862, 6.469, 17.429], [4.011, 2.714, 23.155], [5.484, 6.177, 21.644], [5.682, 9.551, 19.917], [9.572, 7.849, 20.803], [2.323, 4.317, 19.546], [0.611, 4.942, 18.707], [7.448, 4.539, 18.034], [8.003, 8.038, 18.007], [2.904, 7.74, 22.901], [5.237, 2.199, 19.458], [1.116, 4.39, 21.462], [5.378, 2.644, 21.614], [7.838, 0.977, 22.792], [0.447, 6.386, 21.444], [1.606, 4.269, 16.125], [3.566, 3.859, 18.056], [1.032, 0.976, 18.445], [2.664, 4.393, 22.764], [3.465, 9.694, 23.35], [9.154, 3.899, 20.816], [7.06, 7.045, 20.528], [0.046, 2.588, 21.721], [9.861, 8.77, 17.714], [6.084, 8.125, 22.446], [6.933, 5.964, 23.142], [3.87, 4.297, 21.119], [6.399, 4.362, 21.237], [9.552, 4.928, 16.866], [8.798, 9.498, 22.755], [1.21, 8.335, 21.992], [0.869, 6.053, 16.798], [9.772, 7.353, 16.227], [9.937, 1.433, 15.577], [8.036, 6.243, 16.759], [8.059, 7.599, 22.316], [8.018, 2.034, 15.973], [9.207, 2.647, 23.274], [8.211, 2.102, 18.757], [1.533, 2.723, 23.327], [1.635, 6.148, 23.205], [1.188, 0.731, 21.786], [2.803, 1.081, 17.552], [4.312, 0.279, 18.927], [5.6, 3.562, 16.3], [4.752, 6.386, 19.228], [10.296, 9.827, 21.193], [3.938, 7.767, 21.243], [10.212, 10.127, 19.231], [9.33, 3.741, 18.608], [6.222, 0.034, 23.532], [4.54, 5.384, 17.138], [0.94, 7.747, 18.216], [1.469, 1.943, 15.038], [2.469, 9.856, 19.383], [2.916, 7.814, 19.085], [6.523, 2.544, 17.963], [4.404, 8.823, 18.006], [7.97, 4.29, 22.64], [5.322, 0.999, 17.206], [6.501, 0.916, 21.228], [2.116, 6.292, 20.215], [7.642, 5.719, 14.896], [6.732, 2.729, 23.123], [9.363, 6.023, 22.652], [3.888, 0.918, 21.279], [4.089, 6.005, 23.163], [6.117, 7.847, 18.869], [2.764, 1.113, 22.925], [1.24, 2.482, 19.78], [6.041, 6.751, 16.983], [10.088, 7.115, 12.695], [0.036, 10.325, 16.657], [7.649, 3.663, 14.692], [3.793, 2.171, 16.013], [4.462, 8.524, 15.036], [9.528, 0.844, 13.699], [1.674, 6.602, 14.833], [10.443, 2.333, 17.438]]}, "structure_after_r2SCAN": {"cell_angstrom": [10.5, 10.5, 29.0], "elements": "O O O Si O O O Si Si Si O O O O Si O O O O O O O O O O Si Si O O O Si Si O Si O O Si O O O Si Si Si O Si O O Si O O O O O O O O Si O Si O O Si Si O Si O Si Si O Si O O O Hf O O Hf O O Hf O O O Hf O O Hf Hf Hf O O Hf Hf O O O Hf Hf O O O O O O O Hf O Hf Hf Hf O O O O O O O Hf O O Hf O O Hf O Hf O O O Hf Hf O Hf O O O O O O O O Hf Hf O O Cs O Ce Ce Cs O O O", "tags": "100111011010110110000010100110101110001000001010011100100010110000110111221221111112122221112211212222122111121212221111221121111111212112222121111111111", "positions_angstrom": [[5.641, 10.165, 12.181], [8.244, 7.063, 5.468], [1.873, 1.411, 7.287], [3.126, 5.334, 14.087], [3.64, 6.047, 12.686], [2.285, 6.262, 10.478], [1.326, 9.439, 7.556], [6.418, 6.266, 10.913], [10.089, 2.509, 9.981], [7.905, 9.722, 8.763], [7.629, 2.879, 12.487], [9.821, 8.393, 6.746], [6.798, 7.696, 11.645], [2.365, 3.98, 13.487], [4.308, 3.884, 6.676], [10.373, 3.25, 14.478], [6.0, 3.11, 10.132], [9.495, 9.501, 9.093], [7.973, 9.884, 5.553], [5.726, 4.216, 5.953], [7.394, 2.097, 5.82], [3.8, 10.243, 7.781], [4.427, 5.059, 15.0], [7.485, 3.846, 7.869], [7.471, 5.92, 9.704], [7.238, 3.66, 6.257], [0.405, 1.994, 7.036], [1.142, 2.033, 10.482], [6.324, 4.984, 11.927], [1.698, 5.361, 8.023], [4.571, 0.879, 12.648], [2.68, 9.256, 8.404], [3.673, 4.097, 10.76], [1.796, 0.562, 10.963], [9.205, 1.522, 10.935], [7.784, 0.582, 7.882], [1.443, 4.853, 6.492], [3.001, 4.612, 5.982], [5.129, 2.396, 12.404], [8.394, 4.509, 5.478], [8.338, 4.94, 8.727], [3.43, 1.327, 7.677], [1.965, 6.646, 8.962], [0.536, 7.417, 9.019], [6.885, 9.347, 11.52], [4.382, 4.26, 8.28], [9.361, 4.033, 9.796], [0.031, 8.687, 8.149], [7.431, 8.528, 7.725], [2.271, 9.928, 9.857], [3.133, 0.747, 11.877], [8.371, 9.742, 12.042], [0.649, 3.451, 6.4], [0.347, 5.81, 5.689], [6.868, 9.74, 9.958], [4.195, 2.248, 6.589], [9.213, 5.822, 6.004], [9.158, 5.789, 7.631], [6.306, 3.325, 11.735], [9.852, 1.128, 6.156], [4.437, 0.727, 14.23], [1.482, 3.246, 14.65], [8.248, 0.815, 6.329], [3.086, 7.684, 8.343], [8.273, 8.459, 6.309], [10.147, 2.132, 8.432], [3.649, 5.675, 11.13], [4.472, 3.309, 9.592], [3.798, 1.894, 9.149], [9.54, 0.411, 12.115], [0.544, 10.332, 11.742], [4.893, 6.428, 10.384], [9.745, 0.686, 21.099], [5.822, 9.523, 21.8], [3.352, 6.182, 17.281], [4.548, 2.38, 22.997], [6.021, 5.843, 21.487], [6.184, 9.259, 19.735], [10.103, 7.516, 20.631], [2.862, 3.996, 19.418], [1.138, 4.591, 18.577], [7.904, 4.265, 17.872], [8.488, 7.768, 17.858], [3.441, 7.406, 22.744], [5.73, 1.889, 19.301], [1.653, 4.056, 21.304], [5.915, 2.31, 21.457], [8.375, 0.643, 22.635], [0.983, 6.052, 21.287], [2.094, 3.929, 15.983], [4.08, 3.573, 17.858], [1.538, 0.677, 18.326], [3.201, 4.059, 22.606], [4.002, 9.36, 23.192], [9.705, 3.589, 20.65], [7.562, 6.725, 20.342], [0.582, 2.254, 21.564], [10.34, 8.474, 17.588], [6.62, 7.791, 22.289], [7.47, 5.631, 22.984], [4.407, 3.963, 20.961], [6.935, 4.029, 21.08], [10.035, 4.664, 16.774], [9.335, 9.164, 22.597], [1.746, 8.001, 21.834], [1.342, 5.749, 16.718], [10.252, 7.07, 16.098], [10.349, 1.185, 15.518], [8.528, 5.978, 16.614], [8.596, 7.265, 22.158], [8.44, 1.843, 15.973], [9.744, 2.313, 23.117], [8.66, 1.847, 18.669], [2.07, 2.389, 23.169], [2.171, 5.814, 23.048], [1.725, 0.397, 21.629], [3.272, 0.812, 17.393], [4.817, -0.016, 18.755], [6.08, 3.354, 16.116], [5.254, 6.077, 19.015], [10.832, 9.493, 21.036], [4.474, 7.433, 21.086], [10.726, 9.822, 19.073], [9.792, 3.466, 18.496], [6.758, -0.3, 23.375], [5.056, 5.164, 16.983], [1.423, 7.442, 18.087], [1.786, 1.656, 14.843], [2.952, 9.568, 19.212], [3.408, 7.514, 18.94], [7.009, 2.277, 17.802], [4.884, 8.529, 17.848], [8.507, 3.957, 22.482], [5.772, 0.766, 17.022], [7.038, 0.582, 21.07], [2.65, 5.965, 20.056], [8.15, 5.434, 14.748], [7.268, 2.396, 22.965], [9.9, 5.689, 22.494], [4.424, 0.584, 21.121], [4.626, 5.671, 23.006], [6.62, 7.56, 18.717], [3.3, 0.779, 22.768], [1.821, 2.149, 19.638], [6.538, 6.518, 16.789], [10.328, 7.122, 12.953], [0.428, 10.016, 16.456], [8.055, 3.373, 14.566], [4.18, 2.069, 15.956], [4.802, 8.377, 14.936], [9.571, 0.794, 13.66], [2.045, 6.306, 14.788], [10.906, 2.028, 17.339]]}, "run_times": ["melt and quench of 2 cells with the learned potential PET-MAD, 64 runs (153 atoms): 3,071 to 5,132 s each on 4 vCPUs (AMD EPYC, Intel Xeon).", "r²SCAN relaxation, 125 runs (153 atoms): 310 to 4,930 s each on 16 vCPUs (AMD EPYC, Intel Xeon).", "HSE06 single point, 4 runs (153 atoms): 398 to 984 s each on 16 vCPUs (AMD EPYC, Intel Xeon).", "r²SCAN relaxation, with no result as it passed its time limit: 21,604 s on 16 vCPUs (AMD EPYC)."]}